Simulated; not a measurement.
{"formula": "C7H7N3O", "space_group": "P2_1/c", "property": "Bader charges", "method": {"name": "r²SCAN+rVV10, with Bader's analysis of the density", "program": "our DFT code", "known_error": "In our tests on over 100 crystals, our DFT code's and VASP's mean charges of an element differed by 0.01 e in the median, and by about 0.3 e at most, in perchlorates, where our DFT code's match a calculation with all the electrons."}, "notes": ["Sites are numbered by element in the order of the structure's list, and are given only where an element's atoms differ by 0.05 e or more.", "A Bader charge is not an oxidation state: in a salt it's usually smaller, and in an alloy it also counts how the atoms share the space.", "Our own script averages the atoms' charges, and gives any maximum of the density on a bond between two like atoms of a non-metal or metalloid to those atoms.", "The remaining notes are on the crystal's structure and ground state.", "In a crystal of molecules, the gap in r²SCAN+rVV10 was typically 35 to 45% narrower than by G₀W₀ in our tests."], "structure": {"cell": {"a": 7.197, "b": 9.855, "c": 9.073, "beta": 94.06}, "sites": [["C", "4e", 0.0833, 0.0246, 0.176], ["C", "4e", 0.214, 0.5099, 0.9415], ["C", "4e", 0.2305, 0.6494, 0.963], ["C", "4e", 0.2733, 0.085, 0.5504], ["C", "4e", 0.3111, 0.6906, 0.0984], ["C", "4e", 0.3547, 0.042, 0.687], ["C", "4e", 0.3727, 0.5963, 0.2084], ["H", "4e", 0.0269, 0.5944, 0.3631], ["H", "4e", 0.0249, 0.5771, 0.6844], ["H", "4e", 0.1832, 0.7212, 0.8782], ["H", "4e", 0.249, 0.1164, 0.0517], ["H", "4e", 0.3272, 0.7015, 0.6193], ["H", "4e", 0.4007, 0.1138, 0.7721], ["H", "4e", 0.4367, 0.6332, 0.3125], ["O", "4e", 0.2297, 0.0215, 0.084], ["N", "4e", 0.1448, 0.0673, 0.326], ["N", "4e", 0.1613, 0.1995, 0.3594], ["N", "4e", 0.2371, 0.2121, 0.493]], "relaxed_in": "r²SCAN+rVV10", "starting_structure": "a measured one from the Crystallography Open Database"}, "values": {"mean_charges_e": {"C": 0.24, "H": 0.16, "O": -1.19, "N": -0.53}, "charges_of_unlike_sites_e": {"C1": 0.91, "C2": 0.4, "C3": 0.01, "C4": 0.43, "C5": -0.03, "C6": 0.0, "C7": -0.03, "H1": 0.07, "H2": 0.09, "H3": 0.07, "H4": 0.62, "H5": 0.09, "H6": 0.09, "H7": 0.07, "N1": -0.85, "N2": -0.08, "N3": -0.65}, "mean_basin_volumes_Å3": {"C": 9.6, "H": 5.5, "O": 16.8, "N": 12.3}}, "ground_state": {"method": "r²SCAN+rVV10", "program": "our DFT code", "energy_above_hull_meV_per_atom": 264, "magnetic_order": "none"}, "notes_on_the_results": {"notes": ["The remaining notes are on the crystal's structure and ground state.", "Its volume ends 8% smaller than in the measured structure from which it began. The calculation leaves out thermal and zero-point expansion."]}, "run_times": {"this_property": ["Our DFT code, r²SCAN+rVV10 single point with Bader charges (72 atoms, 72 k-points): 43 s on 16 vCPUs (AMD EPYC)."]}}